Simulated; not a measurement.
{"layers_of": "EtCp", "formula": "C7H9", "series": "Only the coverage changes.", "abbreviations": {"EtCp": "ethylcyclopentadienyl, C7H9"}, "face": "Ru(10-11)", "about": "Part of a network of reactions for the thermal atomic layer deposition of Ru on itself. The slab was cut from the crystal at rev-vdW-DF2's lattice (a = 2.711, c = 4.276 Å), and is 6.5 Å thick, with its lowest 50% of atoms held. In rev-vdW-DF2 its surface energy is 10% above that of the lowest face that was tried, (0001). In rev-vdW-DF2's tests of this slab with Cl, CO and an adatom, a finer k-mesh than the energies' moved an energy of adsorption by up to 0.02 eV (1.0%), a wider cell (where the site was the same) by 0.008 eV (0.4%), and more held layers by 0.09 eV (4.8%), where the percentages are of those energies' mean size.", "method": "Plane-wave PAW DFT in our DFT code. rev-vdW-DF2 made the structures and vibrations, from starts that learned potentials proposed, and r²SCAN+rVV10, optB88-vdW and RPBE are single points on those structures. optB88-vdW is close kin to rev-vdW-DF2, so their agreement shows little. RPBE has no dispersion, so it binds large fragments too weakly, to the slab and to each other. A star marks what is adsorbed. Energies are electronic, with no zero-point energy unless they say so. PET-MAD ran with D3 dispersion. The slab is Ru96, with its lowest 48 atoms held, in a cell of 1.59 nm² by 27.5 Å, with a dipole correction. Its k-mesh is 2×2 shifted for structures and 2×2 shifted for energies, which are extrapolated from a Gaussian smearing of 0.2 eV. Each energy had a search for lower electronic states. rev-vdW-DF2's also tested for a magnet, and the other methods have spin only where it found one. Each layer is the lowest that was found with every copy whole and touching the slab, and with no atom of the slab over about 1.8 Å from its site. It has to repeat with the cell, so an order that doesn't fit is missed. Copies may not come within bonding distance, of about 1.25 single bonds, except by metal, Si or B atoms, or as bare P. Nothing here tests a layer against breaking up, or against a compound of the film. The cell holds only a few copies, and some counts can't pack evenly in it. So where the binding jumps, and by how much, depends on the cell as well as on the ligand. ", "known_errors": ["Against 9 binding energies of H, O and small molecules on Ru, Rh and Ir, derived from measurements, the mean absolute error was 0.33 eV (29% of the mean size) in rev-vdW-DF2, 0.49 (43%) in r²SCAN+rVV10, 0.33 (29%) in optB88-vdW and 0.29 (25%) in RPBE. In rev-vdW-DF2, all of them were too strong. RPBE's error is mostly that of NH₃ and two alkanes, which it binds too weakly or not at all. In rev-vdW-DF2, 7 differences between them of over 0.2 eV (0.61 on average) were 25% off, and 100% had the right sign. So rev-vdW-DF2 missed our pass mark (0.2 eV and 25%, with differences under 50% off and 85% right in sign). Trends between faces are barely tested. No measured case had a halogen, a precursor or a large ligand, or was on Mo or a compound.", "Against the 7 densest layers seen in vacuum on Ru and Rh, the mean absolute error was 0.10 of a layer (17% of the mean size) in rev-vdW-DF2, 0.14 (23%) in r²SCAN+rVV10, 0.10 (17%) in optB88-vdW and 0.08 (14%) in RPBE. Ours end where one more molecule binds by under 30 kT, partly at assumed temperatures, and Cl's and Br's were 56% and 31% too dense in rev-vdW-DF2, though slow sticking may limit the measured ones. Against 2 measured falls of binding with coverage on Ru, the mean absolute error was 0.18 eV (41% of the mean size) in rev-vdW-DF2, 0.15 (34%) in r²SCAN+rVV10, 0.18 (40%) in optB88-vdW and 0.07 (16%) in RPBE. So rev-vdW-DF2 met our pass mark (20% in the layers, and 0.2 eV and 50% in the falls). No measured case was of a large ligand, or on Mo or a compound.", "For 42 random fragments and faces, a search twice as long from another seed differed by 0.010 eV a copy on average over 216 counts (4% of their mean change with coverage), and 0.24 at worst, where no atom of the slab had moved by over 0.8 Å. Where one had, it was 0.037 eV a copy on average over 69 counts (11% of their mean change with coverage), and 0.23 at worst.", "In 54 random cases with no spin in the narrower cells, VASP's r²SCAN+rVV10 gave the changes in a copy's mean energy with coverage within 0.011 eV of this program's on average (2.4% of their mean size), and 0.05 eV at worst."], "search": "At each count the learned potential PET-MAD began 48 to 96 relaxations, of ordered and random arrangements and of changes to the lowest. Another learned potential also ranked the lowest, with short anneals. DFT relaxed up to 5 of each count, and a lower one may exist.", "reaction": "7 CH4(g) → (EtCp)* + 9.5 H2(g)", "how_to_read": "A further copy's energy is the mean for those added since the row before. Structures have z from the clean slab's highest atom, and leave out H. Distances between copies leave out H.", "clean_face_in_rev-vdW-DF2": {"sides_Å": [[12.7, 0.0], [-2.29, 12.49]], "repeats_of_its_smallest_cell": 12, "work_function_eV": 5.2, "highest_atoms_Å": "Ru 9.62 9.63 -2.27; Ru 3.27 9.63 -2.27; Ru 7.88 7.54 -2.27; Ru 1.53 7.54 -2.27; Ru 6.15 5.46 -2.27; Ru 10.76 3.38 -2.27; Ru -0.20 5.46 -2.27; Ru 4.41 3.38 -2.27; Ru 9.03 1.30 -2.27; Ru 2.68 1.30 -2.27; Ru 5.00 11.71 -2.27; Ru -1.34 11.71 -2.27; Ru 10.48 7.14 -1.95; Ru 4.13 7.14 -1.95; Ru 8.74 5.06 -1.95; Ru 2.39 5.06 -1.95; Ru 7.01 2.98 -1.95; Ru 11.62 0.90 -1.95; Ru 0.66 2.98 -1.95; Ru 5.27 0.90 -1.95; Ru 7.60 11.31 -1.95; Ru 1.25 11.31 -1.95; Ru 5.87 9.23 -1.95; Ru -0.48 9.23 -1.95; Ru 7.91 9.29 -0.28; Ru 1.56 9.29 -0.28; Ru 6.17 7.21 -0.28; Ru -0.18 7.21 -0.28; Ru 4.44 5.12 -0.28; Ru 9.05 3.04 -0.28; Ru 10.79 5.12 -0.28; Ru 2.70 3.04 -0.28; Ru 7.32 0.96 -0.28; Ru 0.97 0.96 -0.28; Ru 3.29 11.37 -0.28; Ru 9.64 11.37 -0.28; Ru 10.48 8.91 0.00; Ru 4.13 8.91 0.00; Ru 8.74 6.83 0.00; Ru 2.39 6.83 0.00; Ru 7.01 4.74 0.00; Ru 11.62 2.66 0.00; Ru 0.66 4.74 0.00; Ru 5.27 2.66 0.00; Ru 9.89 0.58 0.00; Ru 3.54 0.58 0.00; Ru 5.86 10.99 0.00; Ru -0.49 10.99 0.00"}, "layers": [{"copies": 1, "per_nm²": 0.6, "each_further_copy_eV": {"rev-vdW-DF2": 4.23, "r²SCAN+rVV10": 4.79, "optB88-vdW": 4.41, "RPBE": 6.93, "range": "2.70 eV, 53% of their mean size (0.56 eV without RPBE)", "signs": "agree"}, "in_rev-vdW-DF2": {"copies_by_their_bonds": {"C to 1 Ru (×3); C to 2 Ru (×2)": 1}, "bonds_to_the_slab_Å": {"C–Ru": "2.15 to 2.39"}, "mean_bader_charge_e": -0.51, "work_function_eV": 4.54, "largest_move_of_a_slab_atom_Å": 0.11, "structure_Å": "C 10.56 11.67 4.22; C 10.81 11.79 2.71; C 9.78 11.05 1.90; C 9.68 9.57 1.98; C 8.25 9.22 1.87; C 7.47 10.44 1.65; C 8.43 11.58 1.66"}}, {"copies": 2, "per_nm²": 1.3, "each_further_copy_eV": {"rev-vdW-DF2": 4.48, "r²SCAN+rVV10": 5.04, "optB88-vdW": 4.63, "RPBE": 7.16, "range": "2.68 eV, 50% of their mean size (0.56 eV without RPBE)", "signs": "agree"}, "mean_of_all_copies_eV": {"rev-vdW-DF2": 4.36, "r²SCAN+rVV10": 4.91, "optB88-vdW": 4.52, "RPBE": 7.05}, "in_rev-vdW-DF2": {"copies_by_their_bonds": {"C to 1 Ru (×2); C to 2 Ru (×3)": 1, "C to 1 Ru (×3); C to 2 Ru (×2)": 1}, "bonds_to_the_slab_Å": {"C–Ru": "2.15 to 2.40"}, "to_the_nearest_other_copy_Å": "4.25", "mean_bader_charge_e": -0.58, "work_function_eV": 4.03, "largest_move_of_a_slab_atom_Å": 0.12, "structure_Å": "C 3.32 2.51 4.27; C 3.68 2.39 2.78; C 2.46 2.47 1.88; C 1.67 3.71 1.81; C 0.22 3.37 1.86; C 0.13 1.89 1.82; C 1.50 1.34 1.85; C 5.94 6.32 4.23; C 5.92 6.00 2.73; C 6.49 7.13 1.90; C 7.94 7.48 1.98; C 8.04 8.95 1.87; C 6.70 9.51 1.64; C 5.74 8.37 1.65"}}, {"copies": 3, "per_nm²": 1.9, "each_further_copy_eV": {"rev-vdW-DF2": 4.66, "r²SCAN+rVV10": 5.3, "optB88-vdW": 4.78, "RPBE": 7.54, "range": "2.88 eV, 52% of their mean size (0.64 eV without RPBE)", "signs": "agree"}, "mean_of_all_copies_eV": {"rev-vdW-DF2": 4.46, "r²SCAN+rVV10": 5.04, "optB88-vdW": 4.6, "RPBE": 7.21}, "in_rev-vdW-DF2": {"copies_by_their_bonds": {"C to 1 Ru (×3); C to 2 Ru (×2)": 2, "C to 1 Ru (×2); C to 2 Ru (×3)": 1}, "bonds_to_the_slab_Å": {"C–Ru": "2.15 to 2.48"}, "to_the_nearest_other_copy_Å": "3.57 to 3.81", "mean_bader_charge_e": -0.61, "work_function_eV": 3.78, "largest_move_of_a_slab_atom_Å": 0.11, "structure_Å": "C 11.70 5.43 4.26; C 11.99 5.53 2.75; C 10.97 4.78 1.93; C 10.89 3.29 2.00; C 9.45 2.93 1.89; C 8.67 4.15 1.67; C 9.62 5.30 1.68; C 10.52 11.70 4.25; C 10.82 11.81 2.75; C 9.81 11.06 1.91; C 9.72 9.58 1.98; C 8.29 9.22 1.88; C 7.50 10.44 1.66; C 8.46 11.58 1.67; C 3.04 7.85 4.39; C 2.65 8.20 2.95; C 3.54 7.49 1.93; C 4.98 7.87 1.84; C 5.80 6.64 1.84; C 4.87 5.49 1.85; C 3.50 6.01 1.84"}}, {"copies": 4, "per_nm²": 2.5, "each_further_copy_eV": {"rev-vdW-DF2": 4.6, "r²SCAN+rVV10": 5.33, "optB88-vdW": 4.52, "RPBE": 7.26, "range": "2.74 eV, 50% of their mean size (0.81 eV without RPBE)", "signs": "agree"}, "mean_of_all_copies_eV": {"rev-vdW-DF2": 4.49, "r²SCAN+rVV10": 5.11, "optB88-vdW": 4.58, "RPBE": 7.22}, "in_rev-vdW-DF2": {"copies_by_their_bonds": {"C to 1 Ru (×5)": 2, "C to 1 Ru (×3); C to 2 Ru (×2)": 2}, "bonds_to_the_slab_Å": {"C–Ru": "2.14 to 2.44"}, "to_the_nearest_other_copy_Å": "3.61 to 3.71", "mean_bader_charge_e": -0.55, "work_function_eV": 3.65, "largest_move_of_a_slab_atom_Å": 0.16, "structure_Å": "C 9.28 10.97 3.29; C 8.52 12.29 3.26; C 7.36 12.38 2.29; C 6.36 11.28 2.20; C 5.06 11.87 2.00; C 5.21 13.33 1.86; C 6.65 13.61 2.06; C 1.98 7.20 4.52; C 2.52 6.85 3.13; C 1.69 7.48 2.01; C 1.73 8.96 1.86; C 0.38 9.48 1.65; C -0.55 8.32 1.66; C 0.25 7.12 1.88; C 9.57 5.42 4.47; C 9.80 5.74 2.98; C 8.52 5.99 2.24; C 7.47 4.96 2.17; C 6.20 5.63 2.00; C 6.43 7.08 1.89; C 7.88 7.27 2.09; C 3.08 0.94 4.53; C 3.62 0.58 3.13; C 2.81 1.22 2.02; C 1.37 0.88 1.87; C 0.59 2.10 1.65; C 1.53 3.24 1.65; C 2.88 2.70 1.86"}}, {"copies": 5, "per_nm²": 3.2, "each_further_copy_eV": {"rev-vdW-DF2": 6.8, "r²SCAN+rVV10": 7.36, "optB88-vdW": 7.09, "RPBE": 10.55, "range": "3.75 eV, 47% of their mean size (0.56 eV without RPBE)", "signs": "agree"}, "mean_of_all_copies_eV": {"rev-vdW-DF2": 4.95, "r²SCAN+rVV10": 5.56, "optB88-vdW": 5.08, "RPBE": 7.89}, "in_rev-vdW-DF2": {"copies_by_their_bonds": {"C to 1 Ru (×3); C to 2 Ru (×2)": 2, "C to 1 Ru (×2); C to 2 Ru (×3)": 2, "C to 1 Ru (×4); C to 2 Ru": 1}, "bonds_to_the_slab_Å": {"C–Ru": "2.10 to 2.53"}, "to_the_nearest_other_copy_Å": "2.90 to 3.25", "mean_bader_charge_e": -0.62, "work_function_eV": 3.45, "largest_move_of_a_slab_atom_Å": 0.13, "structure_Å": "C 3.13 9.43 4.61; C 4.06 9.23 3.39; C 3.38 9.63 2.07; C 3.49 11.09 1.80; C 2.15 11.67 1.57; C 1.20 10.54 1.59; C 1.93 9.33 1.88; C 0.88 0.49 4.43; C 1.65 0.42 3.10; C 0.69 0.37 1.91; C -0.30 -0.73 1.84; C -1.65 -0.14 1.82; C -1.52 1.34 1.81; C -0.06 1.62 1.73; C 5.59 2.54 4.65; C 4.85 2.84 3.33; C 5.81 2.95 2.16; C 6.77 4.06 2.10; C 8.10 3.52 1.80; C 7.98 2.05 1.66; C 6.54 1.74 1.77; C 10.24 8.43 4.27; C 10.38 7.98 2.81; C 9.06 7.91 2.09; C 8.18 6.78 2.14; C 6.78 7.23 1.92; C 6.85 8.68 1.78; C 8.23 9.11 1.87; C 0.35 4.46 4.61; C -0.28 4.54 3.21; C 0.75 4.92 2.16; C 1.11 6.34 2.15; C 2.53 6.51 2.18; C 3.09 5.25 1.73; C 2.01 4.22 1.77"}}, {"copies": 6, "per_nm²": 3.8, "each_further_copy_eV": {"rev-vdW-DF2": 6.78, "r²SCAN+rVV10": 7.58, "optB88-vdW": 6.7, "RPBE": 9.77, "range": "3.07 eV, 40% of their mean size (0.88 eV without RPBE)", "signs": "agree"}, "mean_of_all_copies_eV": {"rev-vdW-DF2": 5.26, "r²SCAN+rVV10": 5.9, "optB88-vdW": 5.35, "RPBE": 8.2}, "in_rev-vdW-DF2": {"copies_by_their_bonds": {"C to 1 Ru (×2); C to 2 Ru (×3)": 2, "C to 1 Ru; C to 2 Ru (×2); H to 1 Ru (×2)": 1, "C to 1 Ru (×4); C to 2 Ru": 1, "C to 1 Ru (×2); C to 2 Ru (×2)": 1, "C to 1 Ru (×3); C to 2 Ru (×2)": 1}, "bonds_to_the_slab_Å": {"C–Ru": "2.12 to 2.46", "H–Ru": "1.90 to 1.92"}, "to_the_nearest_other_copy_Å": "2.88 to 3.12", "mean_bader_charge_e": -0.59, "work_function_eV": 3.42, "largest_move_of_a_slab_atom_Å": 0.19, "structure_Å": "C 1.51 12.69 4.62; C 0.93 13.26 3.32; C 1.92 13.23 2.16; C 2.88 14.34 2.10; C 4.20 13.86 1.76; C 4.11 12.39 1.61; C 2.68 12.03 1.78; C 7.89 13.10 4.66; C 7.15 13.46 3.36; C 8.09 13.46 2.17; C 8.98 14.64 2.08; C 10.34 14.19 1.80; C 10.34 12.73 1.65; C 8.92 12.29 1.79; C 5.07 9.85 5.77; C 4.40 10.34 4.48; C 5.09 9.83 3.25; C 6.33 10.24 2.78; C 6.68 9.46 1.61; C 5.65 8.40 1.50; C 4.59 8.77 2.43; C -2.97 8.93 4.23; C -1.87 8.08 3.58; C -1.41 8.48 2.18; C -1.24 9.92 2.00; C 0.19 10.22 1.94; C 0.92 8.96 1.80; C -0.10 7.87 1.81; C 7.19 5.97 5.23; C 6.62 6.42 3.87; C 7.43 5.83 2.76; C 8.62 6.43 2.26; C 9.45 5.38 1.64; C 8.58 4.17 1.61; C 7.33 4.50 2.31; C 1.27 4.88 4.68; C 0.50 4.76 3.36; C 1.41 4.98 2.16; C 2.23 6.21 2.10; C 3.60 5.88 1.78; C 3.70 4.43 1.64; C 2.32 3.89 1.75"}}, {"copies": 7, "per_nm²": 4.4, "each_further_copy_eV": {"rev-vdW-DF2": 13.49, "r²SCAN+rVV10": 14.44, "optB88-vdW": 13.59, "RPBE": 17.29, "range": "3.80 eV, 26% of their mean size (0.95 eV without RPBE)", "signs": "agree"}, "mean_of_all_copies_eV": {"rev-vdW-DF2": 6.43, "r²SCAN+rVV10": 7.12, "optB88-vdW": 6.53, "RPBE": 9.5}, "in_rev-vdW-DF2": {"copies_by_their_bonds": {"C to 1 Ru (×3); C to 2 Ru (×2)": 2, "C to 1 Ru; C to 2 Ru; H to 1 Ru": 1, "C to 1 Ru (×4); C to 2 Ru": 1, "C to 1 Ru (×4); C to 2 Ru; H to 1 Ru": 1, "C to 1 Ru; C to 2 Ru (×4)": 1, "C to 1 Ru": 1}, "bonds_to_the_slab_Å": {"C–Ru": "2.07 to 2.54", "H–Ru": "1.78 to 1.97"}, "to_the_nearest_other_copy_Å": "2.60 to 2.82", "mean_bader_charge_e": -0.6, "work_function_eV": 3.42, "largest_move_of_a_slab_atom_Å": 0.57, "structure_Å": "C 3.29 7.50 5.48; C 2.07 6.88 4.79; C 2.35 6.07 3.56; C 3.23 6.38 2.49; C 3.20 5.34 1.51; C 2.12 4.40 1.93; C 1.77 4.85 3.25; C 8.19 2.86 4.46; C 6.91 3.11 3.65; C 6.97 2.86 2.11; C 8.12 3.67 1.63; C 9.29 2.80 1.70; C 8.86 1.38 1.85; C 7.36 1.45 1.79; C 0.21 -0.61 4.51; C 1.26 -1.01 3.47; C 0.81 -0.62 2.03; C 0.43 0.80 1.74; C -1.07 0.89 1.74; C -1.56 -0.50 1.68; C -0.38 -1.39 1.70; C 7.14 7.56 4.60; C 8.02 6.88 3.54; C 7.71 7.39 2.12; C 6.33 7.10 1.72; C 5.58 8.41 1.71; C 6.61 9.47 1.59; C 7.88 8.86 1.90; C 3.60 11.67 4.46; C 4.42 11.15 3.27; C 3.51 10.77 2.10; C 3.17 9.34 2.07; C 1.76 9.18 1.80; C 1.22 10.50 1.55; C 2.31 11.49 1.71; C 11.88 3.44 3.84; C 11.58 4.88 3.41; C 11.61 5.43 1.94; C 10.24 6.03 1.66; C 10.36 7.51 1.74; C 11.78 7.83 1.64; C 12.54 6.58 1.73; C 3.81 2.85 7.10; C 3.20 3.70 5.98; C 3.36 3.06 4.64; C 4.23 3.42 3.64; C 4.24 2.40 2.57; C 3.13 1.52 2.97; C 2.66 1.88 4.21"}}], "denser_layers": "The search stopped once further copies bound over 3.5 eV more weakly than a lone one on PET-MAD. Beyond 6 in the cell further copies bind over 3.5 eV more weakly than a lone one in rev-vdW-DF2, so those rows are forced packings. A real layer may saturate well before that.", "whether_the_methods_agree_on_further_copies": {"margin_eV": 0.05, "on_each_member's_sign": {"agree": 7, "disagree": 0}, "on_each_pair's_order": {"agree": 18, "disagree": 2, "too_close_to_tell": 1}}, "run_times": ["a search for a fragment's layers with the learned potential PET-MAD (208 atoms): 3,389 s on 16 vCPUs (AMD EPYC).", "anneals by molecular dynamics, and relaxations with a learned potential, and not DFT, 7 runs (112 to 208 atoms): 120 to 206 s each on one shared H100.", "relaxations with a learned potential, and not DFT, 7 runs (112 to 208 atoms): 1 to 3 s each on one shared H100.", "rev-vdW-DF2 relaxation of a slab in our DFT code, 30 runs (96 to 208 atoms): 107 to 1,955 s each on 16 vCPUs (AMD EPYC, Intel Xeon).", "rev-vdW-DF2 single point on a slab in our DFT code, with a search for lower electronic states, 9 runs (96 to 208 atoms): 41 to 1,206 s each on 16 vCPUs (AMD EPYC, Intel Xeon).", "r²SCAN+rVV10 single point on a slab in our DFT code, with a search for lower electronic states, 8 runs (96 to 208 atoms): 284 to 1,174 s each on 16 vCPUs (AMD EPYC, Intel Xeon).", "optB88-vdW single point on a slab in our DFT code, with a search for lower electronic states, 8 runs (96 to 208 atoms): 58 to 258 s each on 16 vCPUs (AMD EPYC, Intel Xeon).", "RPBE single point on a slab in our DFT code, with a search for lower electronic states, 8 runs (96 to 208 atoms): 48 to 232 s each on 16 vCPUs (AMD EPYC, Intel Xeon)."]}